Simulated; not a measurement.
{"formula": "Ba(ClO3)2", "space_group": "Fdd2", "property": "large polarons", "method": {"name": "r²SCAN, by Fröhlich's model and Feynman's solution of it, from the band masses, the Born charges and the vibrations at Γ", "program": "dft", "known_error": "In our tests on six simple semiconductors and halides, the electrons' coupling lay within 20% of the value that follows from measurements in five (listed by Devreese, arXiv:cond-mat/0004497) and was half of it in CuCl (whose measured phonon we took from memory), and holes, edges of d or f bands and compounds of Pb, Bi or Po weren't tested."}, "notes": ["Masses are in electron masses, at the polar phonons' energy from each band edge, and α is the Fröhlich coupling. The model leaves out short-range forces, which can trap a carrier whatever its α.", "Here k is in the reciprocal vectors of the cell that is given.", "The remaining notes are on the crystal's structure and ground state.", "The gap in r²SCAN is typically 20 to 30% too narrow, by our tests."], "caution": "Some of these results are doubtful; see the notes after them.", "values": {"electron_frohlich_coupling": 9.34, "electron_polaron_binding_meV": null, "electron_polaron_mass_m_e": null, "hole_frohlich_coupling": 16.2, "hole_polaron_binding_meV": null, "hole_polaron_mass_m_e": null, "mean_longitudinal_polar_phonon_meV": 31}, "structure": {"cell": {"a": 11.821, "b": 13.448, "c": 7.692}, "sites": [["Ba", "8a", 0, 0, 0], ["Cl", "16b", 0.0504, 0.2304, 0.6898], ["O", "16b", 0.0224, 0.3575, 0.2329], ["O", "16b", 0.0331, 0.1922, 0.1303], ["O", "16b", 0.1194, 0.2032, 0.5374]], "relaxed_in": "r²SCAN", "starting_structure": "a calculated one from the Materials Project"}, "ground_state": {"method": "r²SCAN", "program": "dft", "energy_above_hull_meV_per_atom": 131, "magnetic_order": "none"}, "notes_on_the_results": {"notes": ["ε∞ is 2.52 and ε₀ is 6.55, and 1/ε∞ − 1/ε₀, as a mean over directions, is 0.243. The longitudinal polar modes that screen most lie between 12 and 132 meV. One mean stands for them only roughly.", "Electrons, at the zone-boundary point k = (1, 0, 0): the conductivity mass is 2.8, and α uses ⟨√m⟩² = 2.8, over 2 bands. Summed over the polar modes, α is 9.34, and with a mean phonon of 31 meV the length √(ħ/2mω) is 6.6 Å. The polaron is bound by 376 meV, and its mass is 380. With the band's anisotropy, the coupling is taken to add to the polaron's mass as α = 10.40 would in a round band. The bands' mixing, which is left out, would make the polaron heavier. By direction and band, the masses run from about 1.0 to 6.5 or more, so one mass stands for them only roughly. The polaron's binding and mass count as no value, since so strongly coupled a carrier may well trap itself and hop, which a large polaron's model doesn't describe.", "Holes, at Γ: the conductivity mass is 7.1, and α uses ⟨√m⟩² = 8.5. Summed over the polar modes, α is 16.21, and with a mean phonon of 31 meV the length √(ħ/2mω) is 3.8 Å. The polaron is bound by 954 meV, and its mass is 22000. With the band's anisotropy, the coupling is taken to add to the polaron's mass as α = 20.38 would in a round band. By direction and band, the masses run from about 3.6 to 18 or more, so one mass stands for them only roughly. The polaron's binding and mass count as no value, since so strongly coupled a carrier may well trap itself and hop, which a large polaron's model doesn't describe."]}, "run_times": {"this_property": ["r²SCAN DFPT Γ-point phonons, permittivity and Born charges with their ground state (18 atoms, 32 k-points, further k-points of its own for the field's response): 54 s on 16 vCPUs (Intel Xeon).", "r²SCAN single point with band energies, 2 runs (18 atoms, 32 k-points, bands at 56 k-points): 10 s each on 16 vCPUs (AMD EPYC).", "Together these used 20 vCPU-minutes."]}}